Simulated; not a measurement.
{"formula": "C3H10Cl2N2", "space_group": "P2_1/c", "property": "refractive index and optical absorption", "method": {"name": "r²SCAN+rVV10 by independent particles, moved to HSE06's gap, without excitons, local fields, phonons or spin–orbit coupling", "program": "dft", "known_error": "In our tests on three crystals of molecules or rare-gas atoms the refractive index was 6 to 9% too high, partly because their relaxed cells are denser than the measured ones."}, "notes": ["The onsets rest on HSE06's gap, which is too narrow in such crystals, and leave out excitons, which lower a real edge and so take back much of that error, or reverse it. In our two tests, that gap lay 0.3 and 0.4 eV above the measured edge of absorption.", "Coordinates of k are in the reciprocal axes of the conventional cell.", "The remaining notes are on the crystal's structure and ground state.", "In a crystal of molecules, the gap in r²SCAN+rVV10 was typically 35 to 45% narrower than by G₀W₀ in our tests."], "values": {"refractive_index_at_long_wavelengths": 1.64, "electronic_permittivity": 2.7, "refractive_index_at_589_nm": 1.66, "refractive_index_at_589_nm_by_polarisation": {"at 24° from c": 1.62, "along b": 1.64, "at 14° from a": 1.71}, "birefringence_at_long_wavelengths": 0.088, "birefringence_at_589_nm": 0.093, "abbe_number": 57, "onset_of_direct_absorption_at_1_per_μm_eV": 6.54, "onset_above_band_gap_eV": 0.1, "onset_of_direct_absorption_at_10_per_μm_eV": 6.65, "direct_absorption_at_589_nm_per_μm": 0, "efficiency_of_an_ideal_solar_cell_0.5_μm_thick_by_direct_absorption_percent": 0.0}, "structure": {"cell": {"a": 6.996, "b": 10.44, "c": 10.989, "beta": 128.15}, "sites": [["C", "4e", 0.0853, 0.2414, 0.189], ["C", "4e", 0.1906, 0.0904, 0.3978], ["C", "4e", 0.2839, 0.1788, 0.9524], ["H", "4e", 0.0598, 0.1559, 0.1235], ["H", "4e", 0.0865, 0.7278, 0.8393], ["H", "4e", 0.1054, 0.1563, 0.9194], ["H", "4e", 0.1678, 0.1813, 0.6693], ["H", "4e", 0.2081, 0.0115, 0.3404], ["H", "4e", 0.315, 0.0814, 0.5234], ["H", "4e", 0.3537, 0.0984, 0.9274], ["H", "4e", 0.4123, 0.2062, 0.0735], ["H", "4e", 0.4438, 0.7387, 0.618], ["H", "4e", 0.4726, 0.1091, 0.3319], ["N", "4e", 0.2599, 0.2897, 0.8579], ["N", "4e", 0.5008, 0.1802, 0.4065], ["Cl", "4e", 0.1126, 0.5954, 0.1688], ["Cl", "4e", 0.3488, 0.5677, 0.6849]], "relaxed_in": "r²SCAN+rVV10", "starting_structure": "a measured one from the Crystallography Open Database"}, "ground_state": {"method": "r²SCAN+rVV10", "program": "dft", "energy_above_hull_meV_per_atom": 298, "magnetic_order": "none"}, "notes_on_the_results": {"notes": ["Every transition is moved up by 1.12 eV, which makes the least direct gap 6.46 eV, as in HSE06. That is also its band gap, to within 0.02 eV.", "The transition across r²SCAN+rVV10's least direct gap, at the zone-boundary point k = (0.5, 0, 0), is forbidden or nearly so: its Kane energy 2|p|²/m is under 0.01 eV. The first transition at that point whose mean Kane energy is 1 eV or more lies 1.69 eV higher.", "The polarisations' onsets lie close together: their spread, from where one reaches 1 per μm to where all do, is 0.03 eV.", "Up to 13 eV, the mean ε₂, smoothed by 0.1 eV, has peaks of 1.4 at 6.9 eV and 5.0 at 11.6 eV."]}, "run_times": {"this_property": ["HSE06 single point with band energies (68 atoms, 12 k-points, bands at 7 k-points): 67 s on 16 vCPUs (Intel Xeon).", "r²SCAN+rVV10 single point with independent-particle optics (68 atoms, 36 k-points, 250 bands, k·p interpolation between the k-points): 73 s on 16 vCPUs (Intel Xeon).", "r²SCAN+rVV10 single point with independent-particle optics (68 atoms, 36 k-points, 1 k-point for the optics, 108 empty bands): 36 s on 16 vCPUs (Intel Xeon).", "Together these used 47 vCPU-minutes."]}}